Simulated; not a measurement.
{"formula": "SrSb2", "space_group": "P2_1/m", "property": "electron–phonon coupling and superconductivity", "method": {"name": "An attempt at harmonic phonons and their coupling to the electrons by linear response in r²SCAN, without spin–orbit coupling", "program": "dft", "known_error": "In our tests on 39 superconductors it gave 0.3 to 5.5 times the measured transition temperature, and typically 1.3 times, on 20 its λ was typically 1.5 times the value inferred from experiment, and a few metals that hardly superconduct, or don't, got transitions of up to 12 K."}, "notes": ["The run wasn't on the structure given, but on the one to which it relaxes again in r²SCAN without dispersion forces."], "caution": "The crystal's structure or ground state is in some doubt; see the notes after the results.", "values": {"electron_phonon_coupling_lambda": null, "superconducting_temperature_K": null}, "structure": {"cell": {"a": 4.908, "b": 4.296, "c": 9.224, "beta": 100.86}, "sites": [["Sr", "2e", 0.1016, 0.25, 0.2145], ["Sb", "2e", 0.4371, 0.25, 0.8909], ["Sb", "2e", 0.6883, 0.25, 0.4808]], "relaxed_in": "r²SCAN+rVV10", "starting_structure": "a calculated one from the Materials Project"}, "ground_state": {"method": "r²SCAN+rVV10", "program": "dft", "energy_above_hull_meV_per_atom": 0, "magnetic_order": "none"}, "notes_on_the_results": {"notes": ["No value is given. On its mesh of k-points, and without spin–orbit coupling, r²SCAN gives it a gap of about 0.3 eV, so the linear response wasn't started. The crystal may be a semiconductor, or a semimetal whose small pockets that mesh misses.", "The remaining notes are on the crystal's structure and ground state.", "Learned potentials relaxed some other structures of this formula and put them higher, and DFT didn't calculate them, so one may still be lower.", "The ground state's bands, in r²SCAN+rVV10, touch or overlap only slightly, and that functional can close a real gap."]}, "run_times": {"this_property": ["r²SCAN single point, 2 runs (6 atoms): 10 s (48 k-points) and 10 s (210 k-points) on 4 vCPUs.", "r²SCAN relaxation (6 atoms, 96 k-points, 7 steps): 13 s on 4 vCPUs (Intel Xeon).", "Together these used 2.2 vCPU-minutes."]}}